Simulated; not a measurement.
{"formula": "BaCu(CO3)F2", "space_group": "P6_3/m", "property": "magnetic ground state among collinear orders", "method": {"name": "r²SCAN", "program": "dft", "known_error": "On insulators without a U in our tests, it told rightly whether a magnet has a net moment or is an antiferromagnet in 124 of 135, missed measured ordered moments by 0.4 μB on average, and gave an order to 9 of 22 that really have none. Its competing phases and elements may have used one too. Put on one zero, their energies agreed within 0.13 meV per atom in nine of ten, but about one magnetic run in fifty ended in another state."}, "notes": ["The moments are spins alone, and a site's is that within a sphere whose radius is about 0.4 of its atom's shortest bond."], "caution": "Some of these results are doubtful; see the notes after them.", "structure": {"cell": {"a": 4.913, "c": 9.475}, "sites": [["Ba", "2b", 0, 0, 0], ["Cu", "2c", "1/3", "2/3", 0.25], ["C", "2d", "2/3", "1/3", 0.25], ["O", "6h", 0.3805, 0.1075, 0.25], ["F", "4f", "1/3", "2/3", 0.0502]], "relaxed_in": "r²SCAN", "starting_structure": "a calculated one from the Open Quantum Materials Database"}, "values": {"magnetic_order": "ferromagnetic", "kind_of_order_is_decided_in_this_method": false, "net_moment_μB_per_formula_unit": 1.0, "magnetisation_T": 0.12, "site_moments_μB": {"Cu": 0.73, "O": 0.03, "F": 0.07}, "list_of_orders": [{"order": "parallel spins", "energy_meV_per_magnetic_atom": 0}, {"order": "spins opposed in none of the Cu–Cu pairs at 4.91 Å, half at 5.52 Å and half at 7.39 Å", "energy_meV_per_magnetic_atom": 0.0}, {"order": "spins opposed in none of the Cu–Cu pairs at 4.91 Å, all at 5.52 Å and all at 7.39 Å", "energy_meV_per_magnetic_atom": 0.1}, {"order": "spins opposed in 2/3 of the Cu–Cu pairs at 4.91 Å, half at 5.52 Å and half at 7.39 Å", "energy_meV_per_magnetic_atom": 3.0}]}, "ground_state": {"method": "r²SCAN", "program": "dft", "energy_above_hull_meV_per_atom": 8}, "notes_on_the_results": {"notes": ["By their coarse meshes of k-points, the list's energies can be several meV off.", "The crystal lies 8 meV per atom above another structure of this formula, a measured one (COD 1000394) in space group Pbcm.", "The magnetic order is undecided, since the lowest states are too close to rank with confidence. One of them has opposed spins and no net moment, and the values are for another.", "This is the lowest state found from eight collinear starts. The list's distances and energies, per Cu, are from rougher runs with fewer k-points, on the structure relaxed from parallel spins. The list leaves out further states, from +3.0 up.", "Without a U, the gap in r²SCAN of a compound with moments on an open d shell can be several times too narrow."]}}